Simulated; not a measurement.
{"material": "Hf0.5Zr0.5O2 with N on 1.56% of the anion sites and F on 1.56% of the anion sites, stress-free", "series": ["Fluorite oxides with 1 N on anion sites and 1 F on anion sites, in a cell of 32 formula units, stress-free: the host changes", "Hf0.5Zr0.5O2 with 1 N on anion sites and 1 X on anion sites, in a cell of 32 formula units, stress-free: the element X changes", "Hf0.5Zr0.5O2 with n N on anion sites and n F on anion sites, in a cell of 32 formula units, stress-free: the number n changes"], "method": "Plane-wave PAW DFT in our DFT code, with static nuclei, in a neutral periodic cell of 32 formula units, Hf16Zr16O62NF. Structures were searched with the learned potential PET-MAD, which also proposed the steps, and relaxed on r²SCAN+rVV10's forces at the k-point (¼, ¼, ¼). Values in r²SCAN, PBEsol and LDA are each relaxed again in that functional, on its own lattice, and HSE06's are single points on the r²SCAN+rVV10 structures. Energies, gaps and charges are taken on four k-points that include Γ, after a search for lower electronic states, which also tries spin in the main method, and in the others if the gap is narrow. A gap is between the last filled and the first empty level there, a defect's included. The smooth cutoff is centred at 570 eV, or 510 eV in HSE06. The cell's edges are free and its angles held, but for the monoclinic phase's own. The polar phase's long axis is a, its polar and spacer layers alternate along b, and its polar axis is c. Space groups are those of the pure oxides. Each phase was tested for a plateau by relaxing its atoms further, towards 0.001 eV/Å, and then its cell if they moved, and any fall of over 0.5 meV per formula unit was kept. The cations are in one fixed quasi-random arrangement. Coordinations are Hoppe's effective ones, with their weighted bond lengths. PET-MAD tried each compensating vacancy or guest anion on each site in turn, separately in each stress-free phase. The search for the tetragonal phase leans against forms in which Hf and Zr lose their eighth bond, and of two searches for a sevenfold phase, one that keeps it whole is preferred to one that half collapses. Two cells' levels are lined up by the mean electrostatic potential at their O atoms. There is no vibrational, surface or interface energy.", "known_errors": ["The checks against measurements give mean differences, for r²SCAN+rVV10 unless another method is named. Our marks were set beforehand. A value's is in brackets, and changes between compositions or stresses have to be within 50% of their size, with 80% going the right way.", "The polar phase's lattice constants, against measured ones of HfO2 with Ce, Y or Zr and of ZrO2: 0.6% off on 16 values (mark 1%). This met our marks.", "The HSE06 gap, against a film of Hf0.5Zr0.5O2: 6% too high on 1 value (mark 10%). This met our marks.", "The tetragonal phase's energy over the monoclinic's at 0 K, against the heats of that change in hot HfO2 and ZrO2: 28% too high on 2 values (mark 30%); the change is 98% off. This missed our marks.", "Whether the dopants with which one lab found a high remanent polarisation (Y, La, Sr, Ba, Nd, Sm and Er) favour polar over monoclinic HfO2, at 6.25%, more than those with a low one (Al, Ga, In, Mg, Co and Ni): 42 of 42 pairs go the right way. This met our marks. The order within either group wasn't tested.", "Which way HfO2's phases move with more Y, Sr, Ba, Mg or Ce, against experiment: 5 of 6 go the right way. This met our marks. The wrong one is Mg's.", "Other dopants weren't checked, nor the effects of vacancies or strain.", "VASP's r²SCAN+rVV10 differs by 6% on 23 energies (of 36 meV per formula unit on average).", "In undoped crystals, on 33 energies (of 47 meV per formula unit on average), the differences from the RPA are 6% for r²SCAN+rVV10, 33% for r²SCAN, 13% for PBEsol, 35% for LDA and 50% for HSE06.", "A doped cell's stress-free phases are searched twice, the second time harder. So a lower form may remain.", "Another quasi-random arrangement of the dopants changed 84 energies between phases by 24% on average, and 28 meV per formula unit at most."], "doubts": ["Some of these results are doubtful; see the notes after them."], "energy_over_the_polar_phase_meV_per_formula_unit": {"monoclinic (P2₁/c)": {"r²SCAN+rVV10": -41.3, "r²SCAN": -58.2, "PBEsol": -58.6, "LDA": -46.6, "HSE06": -68.7, "methods_agree_on_the_sign": "yes"}, "antipolar orthorhombic (Pbca)": {"r²SCAN+rVV10": -16.3, "r²SCAN": -12.7, "PBEsol": -13.4, "LDA": -15.2, "HSE06": -10.0, "methods_agree_on_the_sign": "yes"}, "tetragonal (P4₂/nmc)": {"r²SCAN+rVV10": 55.4, "r²SCAN": 52.8, "PBEsol": 52.8, "LDA": 42.2, "HSE06": 56.4, "methods_agree_on_the_sign": "yes"}, "non-polar orthorhombic (Pbcn)": {"r²SCAN+rVV10": 95.9, "r²SCAN": 54.9, "PBEsol": 93.2, "HSE06": 29.9, "methods_agree_on_the_sign": "yes among these, but there is no value in LDA"}}, "lowest_of_these": {"r²SCAN+rVV10": "monoclinic", "r²SCAN": "monoclinic", "PBEsol": "monoclinic", "LDA": "monoclinic", "HSE06": "monoclinic"}, "changes": {"from": "Hf0.5Zr0.5O2, stress-free", "the monoclinic (P2₁/c) phase's energy over the polar phase's, in meV per formula unit": {"r²SCAN+rVV10": -2.4, "r²SCAN": -2.5, "PBEsol": -2.2, "LDA": -2.4, "HSE06": -3.1, "methods_agree_on_the_sign": "yes"}, "the antipolar orthorhombic (Pbca) phase's energy over the polar phase's, in meV per formula unit": {"r²SCAN+rVV10": 0.5, "r²SCAN": 0.3, "PBEsol": 0.6, "LDA": 0.7, "HSE06": 0.5, "methods_agree_on_the_sign": "too close to tell"}, "the tetragonal (P4₂/nmc) phase's energy over the polar phase's, in meV per formula unit": {"r²SCAN+rVV10": 1.5, "r²SCAN": -3.6, "PBEsol": 2.3, "LDA": 3.0, "HSE06": 2.2, "methods_agree_on_the_sign": "no"}, "the non-polar orthorhombic (Pbcn) phase's energy over the polar phase's, in meV per formula unit": {"r²SCAN+rVV10": 7.6, "r²SCAN": 8.4, "PBEsol": 7.7, "HSE06": 10.4, "methods_agree_on_the_sign": "yes among these, but there is no value in LDA"}, "the polar phase's gap, in eV": {"r²SCAN+rVV10": -0.28, "r²SCAN": -0.26, "PBEsol": -0.22, "LDA": -0.26, "HSE06": -0.39, "methods_agree_on_the_sign": "yes"}, "the polar phase's last filled and first empty levels, in eV": {"HSE06": [0.38, -0.01]}}, "phases": {"polar orthorhombic (Pca2₁)": {"search": "PET-MAD relaxed 171 starts, of which 171 kept this phase, and r²SCAN+rVV10 refined 9.", "r²SCAN+rVV10": {"a_b_c_A": [5.251, 5.044, 5.071], "volume_per_cation_site_A3": 33.58, "by_element": {"Hf": {"coordination": 6.8, "bond_A": 2.135, "bader_charge_e": 2.73}, "Zr": {"coordination": 6.7, "bond_A": 2.145, "bader_charge_e": 2.69}, "O": {"coordination": 3.4, "bond_A": 2.138, "bader_charge_e": -1.36}, "N": {"coordination": 3.9, "bond_A": 2.113, "bader_charge_e": -1.7}, "F": {"coordination": 3.0, "bond_A": 2.252, "bader_charge_e": -0.82}}, "mean_anion_shifts_from_fluorite_A": {"tetragonal_along_a": 0.352, "polar_along_c": 0.284, "antipolar_along_c": 0.282}, "rms_shift_from_the_pure_phase_A": 0.05}, "r²SCAN": {"a_b_c_A": [5.267, 5.055, 5.087]}, "PBEsol": {"a_b_c_A": [5.243, 5.038, 5.064]}, "LDA": {"a_b_c_A": [5.198, 5.001, 5.022]}, "gap_eV": {"r²SCAN+rVV10": 4.3, "r²SCAN": 4.32, "PBEsol": 3.81, "LDA": 3.79, "HSE06": 5.33}, "lowest_sites_found": [{"what": "N", "bonded_sites": ["Hf", "Hf", "Zr", "Zr"]}, {"what": "F", "bonded_sites": ["Hf", "Zr", "Zr"]}]}, "monoclinic (P2₁/c)": {"search": "PET-MAD relaxed 171 starts, of which 171 kept this phase, and r²SCAN+rVV10 refined 9.", "r²SCAN+rVV10": {"a_b_c_A": [5.286, 5.119, 5.205], "angles_deg": [90.0, 90.0, 99.3], "volume_per_cation_site_A3": 34.74, "by_element": {"Hf": {"coordination": 6.7, "bond_A": 2.13, "bader_charge_e": 2.72}, "Zr": {"coordination": 6.7, "bond_A": 2.14, "bader_charge_e": 2.68}, "O": {"coordination": 3.4, "bond_A": 2.135, "bader_charge_e": -1.35}, "N": {"coordination": 3.9, "bond_A": 2.119, "bader_charge_e": -1.71}, "F": {"coordination": 2.9, "bond_A": 2.214, "bader_charge_e": -0.81}}}, "r²SCAN": {"a_b_c_A": [5.319, 5.143, 5.201], "angles_deg": [90.0, 90.0, 99.5]}, "PBEsol": {"a_b_c_A": [5.294, 5.123, 5.189], "angles_deg": [90.0, 90.0, 99.7]}, "LDA": {"a_b_c_A": [5.238, 5.076, 5.158], "angles_deg": [90.0, 90.0, 99.6]}, "gap_eV": {"r²SCAN+rVV10": 4.06, "r²SCAN": 4.1, "PBEsol": 3.58, "LDA": 3.53, "HSE06": 5.06}, "last_filled_and_first_empty_levels'_shifts_from_the_polar_phase_eV": {"HSE06": [0.0, -0.27]}, "lowest_sites_found": [{"what": "N", "bonded_sites": ["Hf", "Hf", "Zr", "Zr"]}, {"what": "F", "bonded_sites": ["Hf", "Zr", "Zr"]}]}, "antipolar orthorhombic (Pbca)": {"search": "PET-MAD relaxed 171 starts, of which 171 kept this phase, and r²SCAN+rVV10 refined 12.", "r²SCAN+rVV10": {"a_b_c_A": [5.24, 5.018, 5.075], "volume_per_cation_site_A3": 33.35, "by_element": {"Hf": {"coordination": 6.9, "bond_A": 2.137, "bader_charge_e": 2.73}, "Zr": {"coordination": 6.8, "bond_A": 2.149, "bader_charge_e": 2.68}, "O": {"coordination": 3.4, "bond_A": 2.14, "bader_charge_e": -1.36}, "F": {"coordination": 3.0, "bond_A": 2.251, "bader_charge_e": -0.82}, "N": {"coordination": 4.0, "bond_A": 2.112, "bader_charge_e": -1.69}}}, "r²SCAN": {"a_b_c_A": [5.249, 5.031, 5.089]}, "PBEsol": {"a_b_c_A": [5.233, 5.012, 5.068]}, "LDA": {"a_b_c_A": [5.193, 4.973, 5.025]}, "gap_eV": {"r²SCAN+rVV10": 4.04, "r²SCAN": 4.05, "PBEsol": 3.55, "LDA": 3.52, "HSE06": 5.06}, "last_filled_and_first_empty_levels'_shifts_from_the_polar_phase_eV": {"HSE06": [0.1, -0.17]}, "lowest_sites_found": [{"what": "F", "bonded_sites": ["Hf", "Zr", "Zr"]}, {"what": "N", "bonded_sites": ["Hf", "Hf", "Zr", "Zr"]}]}, "tetragonal (P4₂/nmc)": {"search": "PET-MAD relaxed 171 starts, of which 171 kept this phase, and r²SCAN+rVV10 refined 18.", "r²SCAN+rVV10": {"a_b_c_A": [5.194, 5.072, 5.071], "volume_per_cation_site_A3": 33.4, "by_element": {"Hf": {"coordination": 6.6, "bond_A": 2.136, "bader_charge_e": 2.73}, "Zr": {"coordination": 6.6, "bond_A": 2.153, "bader_charge_e": 2.69}, "O": {"coordination": 3.3, "bond_A": 2.144, "bader_charge_e": -1.36}, "F": {"coordination": 2.7, "bond_A": 2.227, "bader_charge_e": -0.82}, "N": {"coordination": 3.9, "bond_A": 2.11, "bader_charge_e": -1.74}}, "rms_shift_from_the_pure_phase_A": 0.1, "share_of_Hf_and_Zr_with_eight_bonds_of_those_that_vacancies_allow": 0.94}, "r²SCAN": {"a_b_c_A": [5.23, 5.103, 5.087]}, "PBEsol": {"a_b_c_A": [5.18, 5.065, 5.064]}, "LDA": {"a_b_c_A": [5.111, 5.024, 5.023]}, "gap_eV": {"r²SCAN+rVV10": 4.35, "r²SCAN": 4.37, "PBEsol": 3.84, "LDA": 3.76, "HSE06": 5.38}, "last_filled_and_first_empty_levels'_shifts_from_the_polar_phase_eV": {"HSE06": [0.02, 0.07]}, "lowest_sites_found": [{"what": "F", "bonded_sites": ["Hf", "Hf", "Hf", "Zr"]}, {"what": "N", "bonded_sites": ["Hf", "Hf", "Hf", "Zr"]}]}, "non-polar orthorhombic (Pbcn)": {"search": "PET-MAD relaxed 171 starts, of which 171 kept this phase, and r²SCAN+rVV10 refined 18.", "r²SCAN+rVV10": {"a_b_c_A": [5.681, 4.962, 5.205], "volume_per_cation_site_A3": 36.68, "by_element": {"Hf": {"coordination": 5.8, "bond_A": 2.083, "bader_charge_e": 2.73}, "Zr": {"coordination": 5.7, "bond_A": 2.095, "bader_charge_e": 2.7}, "O": {"coordination": 2.9, "bond_A": 2.088, "bader_charge_e": -1.36}, "N": {"coordination": 3.0, "bond_A": 2.046, "bader_charge_e": -1.71}, "F": {"coordination": 2.9, "bond_A": 2.255, "bader_charge_e": -0.83}}}, "r²SCAN": {"a_b_c_A": [5.731, 4.952, 5.232]}, "PBEsol": {"a_b_c_A": [5.687, 4.954, 5.2]}, "gap_eV": {"r²SCAN+rVV10": 4.46, "r²SCAN": 4.32, "PBEsol": 3.98, "HSE06": 5.41}, "last_filled_and_first_empty_levels'_shifts_from_the_polar_phase_eV": {"HSE06": [0.09, 0.18]}, "lowest_sites_found": [{"what": "N", "bonded_sites": ["Hf", "Hf", "Zr"]}, {"what": "F", "bonded_sites": ["Hf", "Zr", "Zr"]}]}}, "r²SCAN+rVV10_structure_of_the_polar_phase": {"cell_A": [[10.501, 0.0, 0.0], [0.0, 10.088, 0.0], [0.0, 0.0, 10.143]], "fractional_positions": {"Hf": "0.0175 0.0123 0.9992; 0.0163 0.0092 0.4993; 0.9843 0.2397 0.7505; 0.0160 0.5078 0.5018; 0.9841 0.7417 0.2497; 0.2666 0.2420 0.4982; 0.2636 0.7352 0.4918; 0.4835 0.2408 0.2498; 0.4838 0.2413 0.7498; 0.5158 0.5064 0.0011; 0.5167 0.5079 0.5016; 0.4849 0.7398 0.2498; 0.7333 0.0103 0.7499; 0.7656 0.2410 0.9999; 0.7659 0.2406 0.5000; 0.7675 0.7428 0.0013", "Zr": "0.9845 0.2408 0.2505; 0.0145 0.5089 0.9986; 0.9846 0.7451 0.7508; 0.2344 0.0069 0.2503; 0.2244 0.0256 0.7564; 0.2631 0.2399 0.9981; 0.2339 0.5061 0.2477; 0.2345 0.5078 0.7505; 0.2649 0.7406 0.0001; 0.5154 0.0086 0.9992; 0.5144 0.0091 0.4987; 0.4932 0.7372 0.7542; 0.7343 0.0089 0.2495; 0.7342 0.5079 0.2506; 0.7372 0.5056 0.7511; 0.7670 0.7421 0.4999", "O": "0.1332 0.1429 0.1286; 0.1172 0.1432 0.3758; 0.1285 0.1506 0.6199; 0.0649 0.4099 0.1806; 0.1823 0.4105 0.4321; 0.0641 0.4125 0.6829; 0.1855 0.4156 0.9348; 0.1324 0.6449 0.1262; 0.1168 0.6450 0.3753; 0.1374 0.6459 0.6241; 0.1159 0.6452 0.8744; 0.0670 0.9087 0.1805; 0.1843 0.9087 0.4331; 0.0692 0.9111 0.6769; 0.1819 0.9067 0.9284; 0.3836 0.1051 0.1255; 0.3671 0.1070 0.3750; 0.3801 0.1062 0.6251; 0.3706 0.1057 0.8750; 0.3160 0.3377 0.1840; 0.4336 0.3407 0.4307; 0.3161 0.3400 0.6785; 0.4329 0.3412 0.9278; 0.3848 0.6043 0.1248; 0.3666 0.6038 0.3739; 0.3853 0.6136 0.6236; 0.3681 0.6062 0.8743; 0.3176 0.8373 0.1822; 0.4314 0.8386 0.4323; 0.4324 0.8401 0.9278; 0.6329 0.1452 0.1250; 0.6168 0.1463 0.3751; 0.6320 0.1448 0.6253; 0.6170 0.1458 0.8746; 0.5649 0.4096 0.1804; 0.6827 0.4102 0.4327; 0.5638 0.4115 0.6817; 0.6825 0.4097 0.9325; 0.6333 0.6452 0.1260; 0.6150 0.6443 0.3769; 0.6368 0.6422 0.6269; 0.6176 0.6431 0.8781; 0.5660 0.9091 0.1817; 0.6828 0.9109 0.4315; 0.5619 0.9103 0.6816; 0.6824 0.9086 0.9285; 0.8832 0.1063 0.1239; 0.8667 0.1058 0.3758; 0.8819 0.1033 0.6249; 0.8632 0.1063 0.8748; 0.8152 0.3394 0.1802; 0.9324 0.3405 0.4324; 0.8135 0.3380 0.6789; 0.9296 0.3427 0.9283; 0.8834 0.6071 0.1258; 0.8680 0.6052 0.3759; 0.8865 0.6069 0.6259; 0.8652 0.6086 0.8761; 0.8165 0.8394 0.1809; 0.9340 0.8410 0.4289; 0.8151 0.8416 0.6808; 0.9322 0.8424 0.9307", "N": "0.1166 0.1477 0.8753", "F": "0.3136 0.8403 0.6810"}}, "notes_on_the_results": {"doubts": ["Of the Hf and Zr that could have eight bonds in the tetragonal cell, fewer keep them in r²SCAN (50%) than in r²SCAN+rVV10 (94%). So that cell has distorted there, and part of the difference between the functionals is one of structure.", "In LDA, the Pbcn phase relaxed to a structure nearer to the polar phase. It ended 0.04 Å rms from the pure polar phase, with 0 atoms over 0.7 Å from its sites, and 2% of the way to another variant of it."]}, "run_times": ["one phase's search with PET-MAD, and its r²SCAN+rVV10 relaxations in our DFT code, 10 runs (96 atoms): 468 to 3,521 s each on 8 vCPUs (AMD EPYC, AMD EPYC 9755, Intel Xeon, Intel Xeon 6975P-C).", "tighter r²SCAN+rVV10 relaxations of the phases in our DFT code, 5 runs (96 atoms): 51 to 110 s each on 8 vCPUs (AMD EPYC 9755).", "r²SCAN+rVV10 single points in our DFT code, with a search for lower electronic states and Bader charges (96 atoms): 2,035 s on 8 vCPUs (AMD EPYC 9755).", "the phases, bands and saddle relaxed again in r²SCAN, in our DFT code, with steps from PET-MAD (96 atoms): 2,613 s on 8 vCPUs (AMD EPYC 9755).", "tighter r²SCAN relaxations of the phases in our DFT code (96 atoms): 446 s on 8 vCPUs (AMD EPYC 9755).", "r²SCAN single points in our DFT code, with a search for lower electronic states (96 atoms): 1,152 s on 8 vCPUs (AMD EPYC 9755).", "the phases, bands and saddle relaxed again in PBEsol, in our DFT code, with steps from PET-MAD (96 atoms): 1,359 s on 8 vCPUs (AMD EPYC 9755).", "tighter PBEsol relaxations of the phases in our DFT code (96 atoms): 306 s on 8 vCPUs (AMD EPYC 9755).", "PBEsol single points in our DFT code, with a search for lower electronic states (96 atoms): 242 s on 8 vCPUs (AMD EPYC 9755).", "the phases, bands and saddle relaxed again in LDA, in our DFT code, with steps from PET-MAD (96 atoms): 2,659 s on 8 vCPUs (AMD EPYC 9755).", "tighter LDA relaxations of the phases in our DFT code (96 atoms): 151 s on 8 vCPUs (AMD EPYC 9755).", "LDA single points in our DFT code, with a search for lower electronic states (96 atoms): 184 s on 8 vCPUs (AMD EPYC 9755).", "HSE06 single points in our DFT code, with a search for lower electronic states, 2 runs (96 atoms): 75 to 92 s each on one H100.", "r²SCAN+rVV10 single points in our DFT code, with a search for lower electronic states (96 atoms): 247 s on 8 vCPUs (AMD EPYC 9755)."]}